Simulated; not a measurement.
{"formula": "BaCoTe2O8", "space_group": "C2/m", "property": "relaxed structure and formation energy", "method": {"name": "r²SCAN+U (U = 2.3 eV on Co)", "program": "dft", "known_error": "On oxides and halides with a U in our tests, it missed measured formation enthalpies by 0.03 eV per atom and volumes by 1% on average. Its competing phases and elements may have used any of our builds. Put on one zero, their energies agreed within 0.13 meV per atom in nine of ten, but about one magnetic run in fifty ended in another state."}, "notes": ["A learned potential took the relaxation's first steps, and DFT finished it. No distortion of lower symmetry was looked for, except any that an order of spins or orbitals brings, so the crystal may be unstable against one.", "The values with spin–orbit coupling rest on a further run, with no atom moved and the spins started along c. All the others leave it out.", "The hull is built from a list of measured and predicted phases of these elements, in the same method. Most of those were relaxed by a learned potential and then loosely by DFT, which in a few left the potential's cell as it was.", "The energies of the metals with a U, and of O₂, F₂ and Cl₂, each have a shift that is fitted to measured formation enthalpies.", "A label such as O1 counts that element's sites, in the structure's order.", "The formation energy is relative to bcc Ba, Co's fitted energy, trigonal Te and O₂'s fitted energy.", "Our list of phases has no other structure of this formula, so none was compared.", "Its gap is called direct or indirect in the zone of the magnetic cell, which is twice as large as the crystal's primitive cell and folds its bands.", "In our tests on oxides, the gap in r²SCAN with a U missed measured ones by 0.5 eV on average, and was about as often too wide as too narrow.", "r²SCAN+U can choose the wrong magnetic order, or give one to a crystal that really has none."], "caution": "Some of these results are doubtful; see the notes after them.", "values": {"formation_energy_eV_per_atom": -1.494, "energy_above_hull_meV_per_atom": 159, "band_gap_eV": 1.75, "gap_is_direct": true, "least_direct_gap_eV": 1.75, "density_g_per_cm3": 4.91, "volume_Å3_per_atom": 16.32, "magnetic_order": "antiferromagnetic", "kind_of_order_is_decided_in_this_method": true, "net_moment_μB_per_formula_unit": 0.0, "formation_energy_with_spin_orbit_eV_per_atom": -1.484, "band_gap_with_spin_orbit_eV": 1.75, "dimensions_of_bonding": 3, "is_polar": false, "nearest_neighbours_Å": {"Te–O": 1.81, "Co–O": 2.0, "Ba–O": 2.75}, "neighbours": {"Ba": "10 O (2 at 2.75, 4 at 2.77 and 4 at 3.39 Å)", "Co": "6 O (2 at 2.00 and 4 at 2.14 Å) [CoO₆ octahedron, angles 83 to 97°]", "Te": "4 O (1 at 1.81, 1 at 1.82 and 2 at 1.83 Å) [TeO₄ tetrahedron, angles 104 to 119°]", "O1": "1 Te at 1.81 Å and 1 Co at 2.00 Å (Te–O–Co 130°)", "O2": "1 Te at 1.82 Å and 3 Ba (1 at 2.75 and 2 at 3.39 Å)", "O3": "1 Te at 1.83 Å, 1 Co at 2.14 Å (Te–O–Co 126°) and 1 Ba at 2.77 Å"}, "shortest_distances_of_other_pairs_Å": {"Ba–Co": 3.97}, "lowest_mixture_of_other_formulas": [{"formula": "BaTeO4", "space_group": "Pbcn", "share_of_atoms": 0.5, "formation_energy_eV_per_atom": -2.047, "structure_is_from": "the Materials Project"}, {"formula": "CoTeO4", "space_group": "P2_1/c", "share_of_atoms": 0.5, "formation_energy_eV_per_atom": -1.258, "structure_is_from": "the Materials Project"}], "energy_above_that_mixture_meV_per_atom": 159}, "structure": {"cell": {"a": 8.49, "b": 5.839, "c": 7.936, "beta": 95.4}, "sites": [["Ba", "2a", 0, 0, 0], ["Co", "2c", 0, 0, 0.5], ["Te", "4i", 0.3774, 0, 0.7032], ["O", "4i", 0.236, 0, 0.5169], ["O", "4i", 0.3061, 0, 0.9127], ["O", "8j", -0.0013, 0.2431, 0.2989]], "relaxed_in": "r²SCAN+U (U = 2.3 eV on Co)", "before_relaxation": {"source": "a calculated one from the Alexandria database", "space_group": "C2/m", "cell": {"a": 8.769, "b": 5.891, "c": 8.048, "beta": 94.29}, "sites": [["Ba", "2a", 0, 0, 0], ["Co", "2c", 0, 0, 0.5], ["Te", "4i", 0.3698, 0, 0.7022], ["O", "4i", 0.2285, 0, 0.5207], ["O", "4i", 0.3002, 0, 0.9133], ["O", "8j", 0.0075, 0.2425, 0.301]]}}, "notes_on_the_results": {"notes": ["Through its 10 O, Ba shares edges with 6 Ba, 2 Co and 4 Te, and corners with 2 Te. Through its 6 O, Co shares edges with 2 Ba, and corners with 6 Te. Through its 4 O, Te shares edges with 2 Ba, and corners with 1 Ba and 3 Co.", "Occupations of the d shells' natural orbitals, out of 1 for each spin, with U = 2.3 eV on Co: Co, majority 1.00 × 3, 0.99, 0.98 and minority 0.99, 0.98, 0.12, 0.09, 0.04.", "The electrons with a U may settle in several states, and this is the lowest that a search found in this cell."]}, "run_times": {"relaxation_and_ground_state": ["The learned potential PET-OMat, first guess at the structure, which DFT may not use (12 atoms): 18 s on 4 vCPUs (AMD EPYC).", "r²SCAN+U single point, 9 runs: from 9 s (12 atoms, 36 k-points, light settings) to 21 s (24 atoms, 16 k-points, spin-polarised, light settings) on 4 vCPUs (AMD EPYC), summing to 2.5 min.", "r²SCAN+U single point, 7 runs (spin-polarised): from 6 s (24 atoms, 16 k-points, light settings) to 69 s (24 atoms, 120 k-points) on 16 vCPUs (AMD EPYC), summing to 2.2 min.", "r²SCAN+U search for the lowest filling of the orbitals, 2 runs (spin-polarised, light settings): 23 s (24 atoms, 12 k-points) and 39 s (12 atoms, 16 k-points) on 4 vCPUs (AMD EPYC).", "r²SCAN+U relaxation (12 atoms, 48 k-points, spin-polarised, 7 steps): 16 s on 16 vCPUs (AMD EPYC).", "r²SCAN+U single point with band energies, 3 runs (24 atoms, spin-polarised): from 15 s (16 k-points, bands at 13 k-points) to 61 s (120 k-points, bands at 113 k-points) on 16 vCPUs (AMD EPYC), summing to 1.9 min.", "r²SCAN+U+SOC single point with band energies (24 atoms, 16 k-points, bands at 13 k-points): 73 s on 16 vCPUs (AMD EPYC).", "Together these used 1.7 vCPU-hours."]}}